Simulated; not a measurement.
{"fragment": "HCl", "formula": "HCl", "covered_by": "Si*, 6 in the cell, or 4.8 a nm²", "face": "tetragonal MoSi₂(112)", "about": "Part of a network of reactions for the thermal atomic layer deposition of MoSi2 on itself. The slab was cut from the crystal at rev-vdW-DF2's lattice (a = 3.215, c = 7.867 Å), and is 8.3 Å thick, with its lowest 57% of atoms held and Si outermost. In rev-vdW-DF2 it had the lowest surface energy of 19 endings of 9 low-index faces that aren't polar, each in its smallest cell, at chemical potentials midway between those of the film's equilibria with its two neighbouring solids. In rev-vdW-DF2's tests of this slab with Cl, CO and an adatom, a finer k-mesh than the energies' moved an energy of adsorption by up to 0.02 eV (1.8%), a wider cell (where the site was the same) by 0.03 eV (2.3%), and more held layers by 0.09 eV (7.4%), where the percentages are of those energies' mean size. Its outer atoms shift off their symmetric places, in patterns that lie within 0.02 eV a cell of one another. The film is taken to be this form of the crystal, though it may grow in another, or be amorphous.", "method": "Plane-wave PAW DFT in our DFT code. rev-vdW-DF2 made the structures and vibrations, from starts that learned potentials proposed, and r²SCAN+rVV10, optB88-vdW and RPBE are single points on those structures. optB88-vdW is close kin to rev-vdW-DF2, so their agreement shows little. RPBE has no dispersion, so it binds large fragments too weakly, to the slab and to each other. A star marks what is adsorbed. Energies are electronic, with no zero-point energy unless they say so. PET-MAD ran with D3 dispersion. The slab is Mo24Si60, with its lowest 48 atoms held, in a cell of 1.24 nm² by 25 Å, with a dipole correction. Its k-mesh is 2×2 shifted for structures and 3×3 for energies, which are extrapolated from a Gaussian smearing of 0.2 eV. Each energy had a search for lower electronic states. rev-vdW-DF2's also tested for a magnet, and the other methods have spin only where it found one. In a bond or a structure the slab's atoms are marked (s) and the layer's (l), and z is from the slab's highest atom under the layer alone. Atoms count as bonded within 1.22 times the sum of their covalent radii plus 0.1 Å, and hollows of different stacking aren't told apart. Wavenumbers are with the slab held still, so by the reduced mass the stretch of a bond to one of its atoms is too low, by up to about half where that atom is much the lighter. The layer is held still too, so the stretch of a heavy atom's bond to one of its light atoms can be several times too low. The layer serves as the surface. Its atoms stay near their places in the lowest arrangement found in which all touch the slab, and none of the slab's moves by over about 1.8 Å. Each energy is taken against that layer alone. Whatever the equation names is added to the whole layer. Whether such a layer would form, or last at a process's temperature, isn't tested here.", "the_layer_alone_in_rev-vdW-DF2": {"copies_by_their_bonds": {"Si to 5 Si": 2, "Si to 1 Mo and 4 Si": 2, "Si to 1 Mo and 2 Si": 2}, "contacts_of_bonding_length_between_copies": {"Si–Si": 2}, "it_rebuilds_the_face": "It moves atoms of the slab by up to about 1.3 Å."}, "known_errors": ["Against 9 binding energies of H, O and small molecules on Ru, Rh and Ir, derived from measurements, the mean absolute error was 0.33 eV (29% of the mean size) in rev-vdW-DF2, 0.49 (43%) in r²SCAN+rVV10, 0.33 (29%) in optB88-vdW and 0.29 (25%) in RPBE. In rev-vdW-DF2, all of them were too strong. RPBE's error is mostly that of NH₃ and two alkanes, which it binds too weakly or not at all. In rev-vdW-DF2, 7 differences between them of over 0.2 eV (0.61 on average) were 25% off, and 100% had the right sign. So rev-vdW-DF2 missed our pass mark (0.2 eV and 25%, with differences under 50% off and 85% right in sign). Trends between faces are barely tested. No measured case had a halogen, a precursor or a large ligand, or was on Mo or a compound.", "That check is of clean faces. Among spectators only two values were checked, water's binding among O on Ru and CO's barrier to burning among O on Rh (with 0.44 of a layer, against the measured 0.5), and the mean absolute error was 0.18 eV (20% of the mean size) in rev-vdW-DF2, 0.33 (37%) in r²SCAN+rVV10, 0.18 (21%) in optB88-vdW and 0.27 (30%) in RPBE. These are too few for a pass.", "A lower arrangement may exist. A fragment that is no step's reactant has seldom had such a start.", "Of 161 random states and tops on covered faces, a search twice as long from another seed found one lower by over 0.1 eV for 29 (18%), by 1.12 eV at most, and only a higher one for 25. It found one for 1 of the 2 that had none.", "In 14 random cases with no spin in the narrower cells, VASP's r²SCAN+rVV10 gave the saddles' heights over their two ends within 0.008 eV of this program's on average (1.0% of their mean size), and 0.04 eV at worst."], "search": "The learned potential PET-MAD relaxed 32 starts, and then 16 changes to the lowest. Another learned potential relaxed the lowest again, with more starts. DFT relaxed 4 of the proposed structures.", "reaction": "HCl(g) → HCl*", "its_energy_eV": {"covered": {"rev-vdW-DF2": -0.35, "r²SCAN+rVV10": -0.36, "optB88-vdW": -0.38, "RPBE": 0.08, "range": "0.46 eV, 157% of their mean size (0.03 eV without RPBE)", "signs": "differ, but only by RPBE's"}, "clean": {"rev-vdW-DF2": -0.27, "r²SCAN+rVV10": -0.29, "optB88-vdW": -0.3, "RPBE": 0.01}}, "rise_from_the_clean_face_eV": {"rev-vdW-DF2": -0.08, "r²SCAN+rVV10": -0.07, "optB88-vdW": -0.08, "RPBE": 0.07, "range": "0.15 eV, of values near zero (0.01 eV without RPBE)", "signs": "differ, but only by RPBE's"}, "in_rev-vdW-DF2": {"bonded": "no bond to the slab", "bonded_on_the_clean_face": "no bond to the slab", "bonds_to_the_slab_Å": "none, and the nearest contact is 2.68 Å", "own_bonds_Å": {"Cl1–H2": 1.32}, "bader_charge_e": -0.08, "bader_charges_e": {"Cl1": -0.34, "H2": 0.26}, "work_function_eV": {"the_layer_alone": 4.69, "with_it": 4.82}, "wavenumbers_cm-1": "39 49 72 211 312 2442", "structure_Å": "Cl1 0.00 0.00 1.92; H2 0.38 -0.55 0.78"}, "run_times": ["a search for a fragment's layers with the learned potential PET-MAD (113 atoms): 2,237 s on 16 vCPUs (AMD EPYC).", "anneals by molecular dynamics, and relaxations with a learned potential, and not DFT (90 atoms): 130 s on one shared H100.", "relaxations with a learned potential, and not DFT, 2 runs (90 to 92 atoms): 1 to 11 s each on one shared H100.", "rev-vdW-DF2 relaxation of a slab in our DFT code, 8 runs (90 to 92 atoms): 49 to 299 s each on 16 vCPUs (AMD EPYC, Intel Xeon).", "rev-vdW-DF2 single point on a slab in our DFT code, with a search for lower electronic states, 3 runs (90 to 92 atoms): 27 to 343 s each on 16 vCPUs (AMD EPYC, Intel Xeon).", "a search for a fragment's poses with the learned potential PET-MAD (92 atoms): 141 s on 16 vCPUs (Intel Xeon).", "r²SCAN+rVV10 single point on a slab in our DFT code, with a search for lower electronic states, 2 runs (90 to 92 atoms): 81 to 141 s each on 16 vCPUs (AMD EPYC).", "optB88-vdW single point on a slab in our DFT code, with a search for lower electronic states, 2 runs (90 to 92 atoms): 35 to 122 s each on 16 vCPUs (AMD EPYC, Intel Xeon).", "RPBE single point on a slab in our DFT code, with a search for lower electronic states, 2 runs (90 to 92 atoms): 27 to 41 s each on 16 vCPUs (AMD EPYC).", "rev-vdW-DF2 force constants of an adsorbate by finite differences in our DFT code (92 atoms): 867 s on 16 vCPUs (Intel Xeon)."]}